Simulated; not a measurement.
{"formula": "NaLi2Np3Se6", "space_group": "C2/m", "property": "band gap", "method": {"name": "HSE06, without phonons or spin–orbit coupling", "program": "dft", "known_error": "We have no test on such magnets, and in our tests on four magnetic dioxides of actinides HSE06 missed the measured gap by 0.3 eV on average."}, "notes": ["The least direct gap is taken within one spin.", "Spin–orbit coupling, which is left out, splits a partly filled f shell, and may change this gap markedly.", "Coordinates of k are in the reciprocal axes of the conventional cell.", "The remaining notes are on the crystal's structure and ground state.", "A partly filled 5f shell has several states in r²SCAN, and a calculation can end in one that is up to 0.1 eV per atom above the lowest, with another gap and another ranking of the magnetic orders.", "The ground state's moments on neptunium are the spins alone, without the orbital moments that spin–orbit coupling brings. The real moments on neptunium, and their order, may be quite different, or they may vanish.", "r²SCAN puts the filled 5f levels of neptunium too high and the empty ones too low, so the real gap may be much wider than r²SCAN's.", "r²SCAN can choose the wrong magnetic order, or give one to a crystal that really has none."], "caution": "The crystal's structure or ground state is in some doubt; see the notes after the results.", "structure": {"cell": {"a": 17.995, "b": 4.236, "c": 8.212, "beta": 101.28}, "sites": [["Na", "2a", 0, 0, 0], ["Li", "4i", 0.3328, 0, 0.6652], ["Np", "2c", 0, 0, 0.5], ["Np", "4i", 0.3333, 0, 0.1682], ["Se", "4i", 0.1676, 0, 0.5823], ["Se", "4i", 0.1682, 0, 0.0831], ["Se", "4i", 0.4991, 0, 0.7451]], "relaxed_in": "r²SCAN", "starting_structure": "a calculated one from the Alexandria database"}, "values": {"band_gap_eV": 1.32, "gap_type": "indirect", "valence_top_at": "Γ", "conduction_bottom_at": "zone-boundary point k = (1, 0, 0)", "least_direct_gap_eV": 1.47, "least_direct_gap_at": "zone-boundary point k = (1, 0, 0)", "band_gap_with_spin_orbit_eV": null}, "ground_state": {"method": "r²SCAN", "program": "dft", "energy_above_hull_meV_per_atom": 15, "band_gap_eV": 0.71, "band_gap_with_spin_orbit_eV": 0.49, "magnetic_order": "ferrimagnetic", "kind_of_order_is_decided_in_this_method": false}, "notes_on_the_results": {"notes": ["Both edges belong to the majority spin.", "HSE06 with spin–orbit coupling isn't set up here for magnets. The change that the coupling makes in r²SCAN would leave a gap of 1.10 eV, but what it does to this partly filled shell there needn't hold in HSE06.", "The remaining notes are on the crystal's structure and ground state.", "The magnetic order is undecided, since the lowest states are too close to rank with confidence.", "Relaxing the crystal in its magnetic order failed or led to another order, so its structure is not its own minimum."]}, "run_times": {"this_property": ["HSE06 single point with band energies, 2 runs (12 atoms, 25 k-points, bands at 8 k-points, spin-polarised): 14 to 24 min each on 16 vCPUs (Intel Xeon).", "PBEsol+U single point, with its SCF unconverged (12 atoms, 10 k-points, spin-polarised): 3.1 min on 4 vCPUs (Intel Xeon).", "PBEsol+U single point, 2 runs (12 atoms, 10 k-points, spin-polarised): 28 s to 4.0 min each on 4 vCPUs (Intel Xeon).", "PBEsol+U search for the lowest filling of the orbitals (12 atoms, 10 k-points, spin-polarised, light settings): 4.7 min on 4 vCPUs (Intel Xeon).", "Together these used 11 vCPU-hours."]}}